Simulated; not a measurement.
{"formula": "TiWMoMn", "space_group": "F-43m", "property": "optical response and colour of a metal", "method": {"name": "r²SCAN", "program": "dft", "known_error": "In our tests on 21 metals, its reflectance near 633 nm missed the measured one by 4 percentage points in the median, but by 19 to 28 in copper, TiN and AuAl₂, and in an earlier test by 38 in VN."}, "notes": ["The spectrum is that of independent particles, without local fields or spin–orbit coupling. The free electrons' damping isn't calculated, but taken as 0.1 eV. The transitions between bands are smeared by 0.1 eV, and their lifetimes, which would smooth peaks and dips, are left out.", "A reflectance is a flat surface's at normal incidence, and the colour is that of its mirror reflection in daylight. They and ε are means over polarisations. The film is free-standing and has that mean ε, and the sunlight is AM1.5G. The sphere is far smaller than the wavelength, and a value for a range is a mean over photon energy. The dip is the lowest clear local minimum from 390 to 750 nm, and its place is only rough.", "These are the figures of the magnetic order that is given, and can change much with that order. The plasma energy and colour can be far off if the moments are false.", "The lowest plasmon is taken as the first energy at which ε₁ rises through zero with an ε₂ under 2, or under 5 if that zero is sharp. The strongest peak of energy loss can lie far higher. Over 8 eV ε₁ often grazes zero, so the plasmon can be many eV wide, and another zero could have counted. Its energy hasn't been tested against measurement.", "The remaining notes are on the crystal's structure and ground state.", "r²SCAN can give a metal moments that are too large, or that the real one lacks, and can choose the wrong order."], "values": {"unscreened_plasma_energy_of_free_electrons_eV": 5.22, "lowest_plasmon_eV": 10.8, "interband_onset_eV": null, "reflectance_percent": {"450 nm": 59, "550 nm": 57, "633 nm": 57, "650 nm": 57}, "permittivity_at_633_nm": {"ε1": 7.6, "ε2": 30}, "dip_in_reflectance": {"wavelength_nm": 600, "reflectance_percent": 56}, "interband_ε2": {"0.5 eV": 69, "0.75 eV": 48, "1 eV": 37, "1.25 eV": 32, "1.5 eV": 32, "2 eV": 29, "3 eV": 26, "5 eV": 18}, "colour_CIELAB": {"L*": 81, "a*": -1, "b*": -1, "C*": 2}, "sunlight_absorbed_by_an_opaque_piece_percent": 39, "daylight_through_a_10_nm_film_percent": 13, "absorption_of_a_small_sphere_in_water_um2_per_um3": {"400 to 700 nm": 8.3, "700 to 1350 nm": 4.0}, "mean_interband_ε2_from_800_to_2500_nm": 40}, "structure": {"cell": {"a": 6.151}, "sites": [["Ti", "4a", 0, 0, 0], ["W", "4b", 0.5, 0.5, 0.5], ["Mo", "4c", 0.25, 0.25, 0.25], ["Mn", "4d", 0.75, 0.75, 0.75]], "relaxed_in": "r²SCAN", "starting_structure": "a calculated one from the Alexandria database"}, "ground_state": {"method": "r²SCAN", "program": "dft", "energy_above_hull_meV_per_atom": 79, "magnetic_order": "ferromagnetic"}, "notes_on_the_results": {"notes": ["The mean ε₁ first rises through zero at 1.14 eV, but with an ε₂ of 36 that is too damped to count as a plasmon. The lowest zero that is sharp, or has little loss, is the plasmon at 10.80 eV.", "The mean ε₂ of the transitions between bands is already over 1 at 0.3 eV, the lowest energy that is looked at, so no onset is given. A clear window, in which it stays under 1 just above the plasmon, is looked for only where the plasmon lies under 5 eV.", "The absorption of a small sphere of it in water has no strong, clear peak between 0.5 and 5 eV, but rises to 28 μm² per μm³ by 5 eV. The sphere's plasmon needs ε₁ near −3.5 and a small ε₂."]}, "run_times": {"this_property": ["r²SCAN single point with independent-particle optics (4 atoms, 16×16×16 k-mesh, 67 bands, k·p interpolation between the k-points, spin-polarised): 2.1 min on 4 vCPUs (Intel Xeon)."]}}